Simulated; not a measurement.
{"formula": "CsAg2HgF8", "space_group": "P-1", "property": "relaxed structure and formation energy", "method": {"name": "r²SCAN", "program": "dft", "known_error": "On oxides and halides in our tests, it missed measured formation enthalpies by 0.07 eV per atom and volumes by 1% on average. Its competing phases and elements may have used any of our builds. Put on one zero, their energies agreed within 0.13 meV per atom in nine of ten, but about one magnetic run in fifty ended in another state."}, "notes": ["The values with spin–orbit coupling rest on a further run, with no atom moved and the spins started along c. All the others leave it out.", "The hull is built from a list of measured and predicted phases of these elements, in the same method. Most of those were relaxed by a learned potential and then loosely by DFT, which in a few left the potential's cell as it was.", "In our tests the cohesive energies of 22 transition metals missed by 0.4 eV per atom on average, and a compound carries its elements' errors in proportion.", "The states at the Fermi level are averaged over about 0.1 eV.", "A label such as F1 counts that element's sites, in the structure's order.", "The formation energy is relative to bcc Cs, fcc Ag, solid Hg and F₂ molecules.", "Our list of phases has no other structure of this formula, so none was compared.", "Without a U, r²SCAN can turn an insulating oxide or halide with moments into a metal.", "r²SCAN can give a metal moments that are too large, or that the real one lacks, and can choose the wrong order."], "caution": "Some of these results are doubtful; see the notes after them.", "values": {"formation_energy_eV_per_atom": -1.635, "energy_above_hull_meV_per_atom": 70, "cohesive_energy_eV_per_atom": 2.79, "band_gap_eV": 0.0, "states_at_fermi_level_per_eV_per_atom": 0.43, "unenhanced_sommerfeld_coefficient_mJ_per_K2_per_mol_of_atoms": 1.02, "density_g_per_cm3": 5.47, "volume_Å3_per_atom": 17.74, "magnetic_order": "ferromagnetic", "kind_of_order_is_decided_in_this_method": false, "net_moment_μB_per_formula_unit": 1.0, "formation_energy_with_spin_orbit_eV_per_atom": -1.632, "band_gap_with_spin_orbit_eV": 0.0, "states_at_fermi_level_with_spin_orbit_per_eV_per_atom": 0.44, "dimensions_of_bonding": 3, "is_polar": false, "nearest_neighbours_Å": {"Ag–F": 1.96, "Hg–F": 2.27, "Cs–F": 2.89}, "neighbours": {"Cs": "6 F (2 at 2.89, 2 at 2.97 and 2 at 3.06 Å) [2 more F at 3.41 Å]", "Ag": "5 F (4 at 1.96 to 2.03 and 1 at 2.68 Å) [2 more F at 2.98 Å]", "Hg": "8 F at 2.27 to 2.63 Å [HgF₈ cube]", "F1": "1 Ag at 2.02 Å and 1 Hg at 2.27 Å (Ag–F–Hg 126°)", "F2": "1 Ag at 2.01 Å, 1 Hg at 2.40 Å (Ag–F–Hg 108°) and 1 Cs at 3.06 Å", "F3": "2 Ag at 2.03 and 2.68 Å and 2 Hg at 2.39 and 2.63 Å", "F4": "1 Ag at 1.96 Å and 2 Cs at 2.89 and 2.97 Å"}, "shortest_distances_of_other_pairs_Å": {"Ag–Hg": 3.57, "Ag–Ag": 3.82}, "lowest_mixture_of_other_formulas": [{"formula": "CsAgF4", "space_group": "P2_1/c", "share_of_atoms": 0.5, "formation_energy_eV_per_atom": -1.933, "structure_is_by_analogy": true}, {"formula": "AgHgF4", "space_group": "I4/mcm", "share_of_atoms": 0.5, "formation_energy_eV_per_atom": -1.477, "structure_is_from": "Alexandria"}], "energy_above_that_mixture_meV_per_atom": 70}, "structure": {"cell": {"a": 4.173, "b": 5.397, "c": 9.576, "alpha": 85.78, "beta": 88.53, "gamma": 81.82}, "sites": [["Cs", "1a", 0, 0, 0], ["Ag", "2i", 0.4957, 0.4828, 0.3017], ["Hg", "1b", 0, 0, 0.5], ["F", "2i", 0.0882, 0.7239, 0.3309], ["F", "2i", 0.0968, 0.7595, 0.72], ["F", "2i", 0.4196, 0.2598, 0.4759], ["F", "2i", 0.4323, 0.3326, 0.8781]], "relaxed_in": "r²SCAN", "before_relaxation": {"source": "a calculated one from the Alexandria database", "space_group": "P-1", "cell": {"a": 4.765, "b": 5.395, "c": 9.289, "alpha": 84.01, "beta": 89.98, "gamma": 84.06}, "sites": [["Cs", "1a", 0, 0, 0], ["Ag", "2i", 0.4726, 0.495, 0.2987], ["Hg", "1b", 0, 0, 0.5], ["F", "2i", 0.1311, 0.7524, 0.3187], ["F", "2i", 0.1818, 0.7611, 0.7143], ["F", "2i", 0.3565, 0.2726, 0.4778], ["F", "2i", 0.4368, 0.3069, 0.8864]]}}, "notes_on_the_results": {"notes": ["DFT reaches this structure both by itself and after a learned potential has taken the relaxation's first steps. No distortion of lower symmetry was looked for, except any that an order of spins or orbitals brings, so the crystal may be unstable against one.", "Through its 5 F, Ag shares edges with 1 Ag and 2 Hg, and corners with 2 Hg. Through its 8 F, Hg shares edges with 4 Ag and 2 Hg, and corners with 4 Ag. That count leaves out Cs.", "The magnetic order is undecided, since the lowest states are too close to rank with confidence.", "Its Fermi level lies about 0.2 eV above a gap of about 1.2 eV, with 1 electron between them for every 12 atoms."]}, "run_times": {"relaxation_and_ground_state": ["The learned potential PET-MAD, first guess at the structure, which DFT may not use (12 atoms): 12 s on 4 vCPUs (Intel Xeon).", "r²SCAN single point, 3 runs (12 atoms): from 13 s (96 k-points, light settings) to 27 s (40 k-points, spin-polarised) on 4 vCPUs (Intel Xeon), summing to 66 s.", "r²SCAN single point, 33 runs (spin-polarised): from 7 s (12 atoms, 112 k-points, light settings) to 7.0 min (48 atoms, 128 k-points) on 16 vCPUs, summing to 20 min.", "r²SCAN relaxation, 5 runs (12 atoms, spin-polarised): from 12 s (80 k-points, 2 steps) to 1.8 min (168 k-points, 8 steps) on 16 vCPUs (Intel Xeon), summing to 4.2 min.", "r²SCAN single point with band energies, 2 runs (12 atoms, 512 k-points, spin-polarised): 74 s (bands at 90 k-points) and 76 s (bands at 562 k-points) on 16 vCPUs (Intel Xeon).", "r²SCAN single point with density of states (12 atoms, 96 k-points, 768-point k-mesh for the density of states, spin-polarised): 34 s on 16 vCPUs (Intel Xeon).", "r²SCAN+SOC single point with density of states (12 atoms, 96 k-points, 768-point k-mesh for the density of states): 1.7 min on 16 vCPUs (Intel Xeon).", "Together these used 7.9 vCPU-hours."]}}